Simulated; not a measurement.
{"formula": "Sr3In", "space_group": "P4/mmm", "property": "Bader charges", "method": {"name": "r²SCAN, with Bader's analysis of the density", "program": "our DFT code", "known_error": "In our tests on over 100 crystals, our DFT code's and VASP's mean charges of an element differed by 0.01 e in the median, and by about 0.3 e at most, in perchlorates, where our DFT code's match a calculation with all the electrons."}, "notes": ["Sites are numbered by element in the order of the structure's list, and are given only where an element's atoms differ by 0.05 e or more.", "A Bader charge is not an oxidation state: in a salt it's usually smaller, and in an alloy it also counts how the atoms share the space.", "Our own script averages the atoms' charges, and gives any maximum of the density on a bond between two like atoms of a non-metal or metalloid to those atoms.", "Electrons between the atoms, as in an electride, count as an atom's unless the density has a maximum there."], "caution": "The crystal's structure or ground state is in some doubt; see the notes after the results.", "values": {"mean_charges_e": {"Sr": 0.66, "In": -1.97}, "charges_of_unlike_sites_e": {"Sr1": -0.21, "Sr2": 1.09}, "mean_basin_volumes_Å3": {"Sr": 39.9, "In": 59.7}}, "structure": {"cell": {"a": 4.139, "c": 10.466}, "sites": [["Sr", "1a", 0, 0, 0], ["Sr", "2h", 0.5, 0.5, 0.3149], ["In", "1b", 0, 0, 0.5]], "relaxed_in": "r²SCAN", "starting_structure": "a calculated one from the Alexandria database"}, "ground_state": {"method": "r²SCAN", "program": "our DFT code", "energy_above_hull_meV_per_atom": 65, "magnetic_order": "ferromagnetic", "kind_of_order_is_decided_in_this_method": false}, "notes_on_the_results": {"notes": ["The remaining notes are on the crystal's structure and ground state.", "The magnetic order is undecided, since the lowest states are too close to rank with confidence. DFT often gives a metal weak moments that the real one lacks, so this one's may not be real."]}, "run_times": {"this_property": ["Our DFT code, r²SCAN single point with Bader charges, 2 runs (4 atoms, 1,152 k-points, spin-polarised): 70 to 99 s each on 4 vCPUs (AMD EPYC)."]}}